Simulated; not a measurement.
{"formula": "CrSbF4", "space_group": "Pmn2_1", "property": "a calculation that gave no result", "of": {"calculation": "magnetocrystalline anisotropy", "settings": {"functional": "r2SCAN", "self-consistent": false}}, "method": {"name": "magnetocrystalline anisotropy, for the crystal as relaxed in r²SCAN+U (U = 1 eV on Cr)", "program": "dft"}, "notes": ["The remaining notes are on the crystal's structure and ground state.", "In our tests on five chlorides and bromides, the gap in r²SCAN with a U was up to 1.5 eV too narrow. We have tested no fluoride, whose gap may be several eV too narrow.", "r²SCAN+U can choose the wrong magnetic order, or give one to a crystal that really has none."], "caution": "The crystal's structure or ground state is in some doubt; see the notes after the results.", "structure": {"cell": {"a": 8.06, "b": 3.888, "c": 6.484}, "sites": [["Cr", "2a", 0, 0.0989, 0], ["Sb", "2a", 0, 0.8412, 0.4191], ["F", "2a", 0, 0.1263, 0.676], ["F", "2a", 0, 0.5987, 0.0011], ["F", "4b", 0.2397, 0.0957, 0.9862]], "relaxed_in": "r²SCAN+U (U = 1 eV on Cr)", "starting_structure": "a calculated one from the Alexandria database"}, "ground_state": {"method": "r²SCAN+U", "program": "dft", "energy_above_hull_meV_per_atom": 292, "magnetic_order": "antiferromagnetic"}, "notes_on_the_results": {"notes": ["The anisotropy is not settled, since spin–orbit coupling cants the spins or mixes the levels too strongly for second variation to hold. Second variation gives K = 1.26 MJ/m³, which isn't given as a value. Spin–orbit coupling is added to the collinear state by second variation. In r²SCAN the spin moments within atomic spheres are Cr ±2.69, Sb ±0.04 μB. This calculation leaves out the U, so its moments and gap differ from the ground state's. Without spin–orbit coupling, and on a rough k-mesh, the gap is about 1.1 eV. The finest k-mesh has 288 points, with 219 empty bands and a smearing of 0.05 eV.", "The remaining notes are on the crystal's structure and ground state.", "Started from a learned potential's guess instead, DFT relaxes the crystal into another form, with space group Pnnm and 16.69 Å³ per atom, which is 6 meV per atom lower, and which the energy above the hull doesn't count."]}, "run_times": {"this_calculation": ["r²SCAN single point with force-theorem magnetic anisotropy, 2 runs (24 atoms, 36 k-points, spin-polarised): 71 s and 7.5 min (288-point k-mesh for the non-self-consistent bands) on 16 vCPUs (AMD EPYC).", "pymatgen, Ewald sums of magnetic dipoles: 1 s on 4 vCPUs (AMD EPYC).", "Together these used 2.3 vCPU-hours."]}}